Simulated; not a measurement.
{"formula": "La3MgBi5", "space_group": "P6_3/mcm", "property": "vacancy", "of": {"defect": "Mg vacancy", "charge": 0}, "method": {"name": "r²SCAN+rVV10 supercell, relaxed in a fixed cell", "program": "dft", "known_error": "In 25 pure metals the vacancy's energy was 0.3 eV from the measured one on average and up to 1.1 eV off; no alloy or metallic compound was checked, and of magnetic compounds only two oxides, whose O vacancies were 0.3 and 0.9 eV too high."}, "notes": ["It is in a supercell of 54 atoms that repeats every 9.8 Å.", "Its cell was run without spin, so no moment was looked for.", "In the compound the chemical potential of Mg is at most its element's, and wherever it is lower, the vacancy costs less by as much.", "The values leave out spin–orbit coupling."], "values": {"formation_energy_with_its_atom_put_in_its_element_eV": 1.64, "the_same_with_no_atom_moved_eV": 1.72, "element_as": "hcp Mg (space group P6_3/mmc)", "change_of_net_moment_muB": null}, "structure": {"cell": {"a": 9.807, "c": 6.537}, "sites": [["La", "6g", 0.38, 0, 0.25], ["Mg", "2b", 0, 0, 0], ["Bi", "4d", "1/3", "2/3", 0], ["Bi", "6g", 0.7349, 0, 0.25]], "relaxed_in": "r²SCAN+rVV10", "starting_structure": "a calculated one from the Materials Project"}, "ground_state": {"method": "r²SCAN+rVV10", "program": "dft", "energy_above_hull_meV_per_atom": 46, "magnetic_order": "none"}, "notes_on_the_results": {"notes": ["Relaxing moves the nearest atoms: 6 Bi by 0.11 Å inwards; 2 Mg by 0.11 Å inwards.", "A learned potential (PET-OMat) gave DFT its first guess, and found no other low minimum by pushing the atoms around this vacancy."]}, "run_times": {"this_property": ["The learned potential PET-OMat, relaxations of a supercell with a vacancy (53 atoms, 1 defect position): 23 s on 16 vCPUs (AMD EPYC).", "r²SCAN+rVV10 relaxation in a fixed cell, 2 runs (18 k-points): 27 s (54 atoms, 4 steps) and 30 s (53 atoms, 5 steps) on 16 vCPUs (AMD EPYC).", "r²SCAN+rVV10 single point, 3 runs: from 27 s (18 atoms, 54 k-points) to 54 s (18 atoms, 324 k-points) on 4 vCPUs, summing to 2.1 min.", "r²SCAN+rVV10 single point (53 atoms, 108 k-points): 36 s on 16 vCPUs (AMD EPYC).", "Together these used 39 vCPU-minutes.", "Its runs, timed or not, include those on the perfect crystal, but not any shared ones behind its element's energy."]}}